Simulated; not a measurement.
{"formula": "BiCdS2Br", "space_group": "C2/m", "property": "relaxed structure and formation energy", "method": {"name": "r²SCAN", "program": "dft", "known_error": "On compounds other than oxides and halides in our tests, it missed measured formation enthalpies by 0.06 eV per atom and volumes by 1.6% on average. Its competing phases and elements may have used any of our builds. Put on one zero, their energies agreed within 0.13 meV per atom in nine of ten, but about one magnetic run in fifty ended in another state."}, "notes": ["A learned potential took the relaxation's first steps, and DFT finished it. No distortion of lower symmetry was looked for, except any that an order of spins or orbitals brings, so the crystal may be unstable against one.", "The values with spin–orbit coupling rest on a further run, with no atom moved. All the others leave it out. In our tests on four compounds of Pb, formation energies lay 0.12 eV per atom below measured enthalpies on average without the coupling, and 0.03 below with it.", "The hull is built from a list of measured and predicted phases of these elements, in the same method. Most of those were relaxed by a learned potential and then loosely by DFT, which in a few left the potential's cell as it was.", "Without spin–orbit coupling, which lowers free atoms of Tl, Pb, Bi and Po, the cohesive energy is too high.", "A label such as Cd1 counts that element's sites, in the structure's order.", "Our list of phases has no other structure of this formula, so none was compared.", "Without spin–orbit coupling, the gap in r²SCAN of a compound of Pb, Bi or Po can be far wider than the real one, as it is in PbTe and Bi₂Te₃.", "With spin–orbit coupling a gap in r²SCAN is usually too narrow, so it needn't be nearer the real one than the gap without."], "values": {"formation_energy_eV_per_atom": -0.714, "energy_above_hull_meV_per_atom": 0, "cohesive_energy_eV_per_atom": 2.83, "band_gap_eV": 2.15, "gap_is_direct": true, "least_direct_gap_eV": 2.15, "density_g_per_cm3": 6.08, "volume_Å3_per_atom": 25.43, "magnetic_order": "none", "formation_energy_with_spin_orbit_eV_per_atom": -0.651, "band_gap_with_spin_orbit_eV": 1.72, "least_direct_gap_with_spin_orbit_eV": 1.72, "dimensions_of_bonding": 3, "is_polar": false, "nearest_neighbours_Å": {"Bi–S": 2.6, "Cd–S": 2.61, "Cd–Br": 2.8}, "neighbours": {"Bi": "5 S (1 at 2.60, 2 at 2.72 and 2 at 3.01 Å)", "Cd1": "6 S (2 at 2.61 and 4 at 2.79 Å) [CdS₆ octahedron, angles 83 to 97°]", "Cd2": "2 S at 2.67 Å and 4 Br at 2.80 Å [CdS₂Br₄ octahedron]", "S1": "2 Cd at 2.61 and 2.67 Å and 2 Bi at 2.72 Å", "S2": "3 Bi (1 at 2.60 and 2 at 3.01 Å) and 2 Cd at 2.79 Å", "Br": "2 Cd at 2.80 Å (92° apart)"}, "shortest_distances_of_other_pairs_Å": {"Bi–Cd": 3.99}, "lowest_mixture_of_other_formulas": [{"formula": "BiSBr", "space_group": "Pnma", "share_of_atoms": 0.6, "formation_energy_eV_per_atom": -0.639, "structure_is_from": "the Materials Project"}, {"formula": "CdS", "space_group": "P6_3mc", "share_of_atoms": 0.4, "formation_energy_eV_per_atom": -0.81, "structure_is_from": "the Materials Project"}], "energy_above_that_mixture_meV_per_atom": -7}, "measured": ["Measured at 293 K: a = 12.977 Å, b = 4.012 Å, c = 9.584 Å and β = 91.07° (Wang et al., Chemistry of Materials, 2006; COD 4001494). The relaxed volume is 1.9% larger. In the measured cell, the relaxed fractional coordinates put every atom within 0.03 Å of its measured place.", "Measured: volume 24.94 Å³/atom (293 K, diffraction)."], "structure": {"cell": {"a": 13.073, "b": 4.03, "c": 9.656, "beta": 91.58}, "sites": [["Bi", "4i", 0.283, 0, 0.1941], ["Cd", "2a", 0, 0, 0], ["Cd", "2c", 0, 0, 0.5], ["S", "4i", 0.0812, 0, 0.7564], ["S", "4i", 0.3563, 0, 0.9464], ["Br", "4i", 0.3625, 0, 0.57]], "relaxed_in": "r²SCAN", "before_relaxation": {"source": "a measured one from the Crystallography Open Database", "space_group": "C2/m", "cell": {"a": 12.977, "b": 4.012, "c": 9.584, "beta": 91.07}, "sites": [["Bi", "4i", 0.2831, 0, 0.1959], ["Cd", "2a", 0, 0, 0], ["Cd", "2c", 0, 0, 0.5], ["S", "4i", 0.0804, 0, 0.7559], ["S", "4i", 0.3567, 0, 0.9466], ["Br", "4i", 0.3621, 0, 0.5724]]}}, "notes_on_the_results": {"notes": ["Through its 5 S, Bi shares edges with 4 Bi and 3 Cd, and corners with 4 Cd. Through its 6 S, Cd1 shares edges with 6 Bi and 2 Cd, and corners with 4 Bi and 2 Cd (Cd–S–Cd 133°). Through its 2 S and 4 Br, Cd2 shares edges with 2 Cd, and corners with 4 Bi and 2 Cd (Cd–S–Cd 133°).", "The strongest bonds, judged by their lengths, form a three-dimensional network, which would be layers without the Bi–S bonds of 3.01 Å or more.", "The formation energy is relative to rhombohedral Bi, hcp Cd, orthorhombic S₈ and solid Br₂.", "The relaxed crystal is itself among the listed phases, one from the Materials Project, and the Materials Project or the COD lists a sample in its space group.", "No moments survive from a start with parallel spins.", "The band gap is direct, at the zone-boundary point k = (1, 0, 0). Here k is in the reciprocal axes of the conventional cell."]}, "run_times": {"relaxation_and_ground_state": ["r²SCAN single point, 2 runs (10 atoms): 6 s (24 k-points) and 12 s (40 k-points, spin-polarised) on 4 vCPUs (AMD EPYC).", "r²SCAN relaxation (10 atoms, 40 k-points, 8 steps): 32 s on 4 vCPUs (AMD EPYC).", "r²SCAN relaxation (10 atoms, 162 k-points, 2 steps): 10 s on 16 vCPUs (AMD EPYC).", "r²SCAN single point with band energies (10 atoms, 40 k-points, bands at 90 k-points): 5 s on 16 vCPUs (AMD EPYC).", "r²SCAN single point with band energies (10 atoms, 40 k-points, bands at 5 k-points): 11 s on 4 vCPUs (AMD EPYC).", "r²SCAN+SOC single point with band energies, 2 runs (10 atoms, 24 k-points): 6 s (with a search for the band edges over many further k-points) and 8 s (bands at 13 k-points) on 16 vCPUs (AMD EPYC).", "Together these used 12 vCPU-minutes."]}}